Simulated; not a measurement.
{"formula": "YbP5", "space_group": "P2_1", "property": "Bader charges", "method": {"name": "r²SCAN, with Bader's analysis of the density", "program": "our DFT code", "known_error": "In our tests on over 100 crystals, our DFT code's and VASP's mean charges of an element differed by 0.01 e in the median, and by about 0.3 e at most, in perchlorates, where our DFT code's match a calculation with all the electrons."}, "notes": ["Sites are numbered by element in the order of the structure's list, and are given only where an element's atoms differ by 0.05 e or more.", "A Bader charge is not an oxidation state: in a salt it's usually smaller, and in an alloy it also counts how the atoms share the space.", "Our own script averages the atoms' charges, and gives any maximum of the density on a bond between two like atoms of a non-metal or metalloid to those atoms.", "Electrons between the atoms, as in an electride, count as an atom's unless the density has a maximum there.", "The values leave out spin–orbit coupling.", "The remaining notes are on the crystal's structure and ground state.", "r²SCAN binds trivalent Yb too weakly, by about 0.6 eV for each Yb atom beyond its usual error, and divalent YbCl₂ by 0.4, in our tests against measurement. It also puts Yb's filled 4f levels too high, which narrows the gap of a compound of divalent Yb or closes it.", "r²SCAN can give a metal moments that are too large, or that the real one lacks, and can choose the wrong order."], "caution": "The crystal's structure or ground state is in some doubt; see the notes after the results.", "structure": {"cell": {"a": 5.397, "b": 16.865, "c": 5.402, "beta": 102.53}, "sites": [["Yb", "2a", 0.0955, 0, 0.0126], ["Yb", "2a", 0.3984, 0.2346, 0.9841], ["P", "2a", 0.1326, 0.8636, 0.3616], ["P", "2a", 0.1563, 0.1464, 0.3235], ["P", "2a", 0.1521, 0.7412, 0.2284], ["P", "2a", 0.2099, 0.676, 0.589], ["P", "2a", 0.275, 0.3741, 0.6386], ["P", "2a", 0.2833, 0.3753, 0.2378], ["P", "2a", 0.2895, 0.5623, 0.4106], ["P", "2a", 0.3154, 0.8743, 0.7615], ["P", "2a", 0.3432, 0.0902, 0.6776], ["P", "2a", 0.3589, 0.4969, 0.7712]], "relaxed_in": "r²SCAN", "starting_structure": "a calculated one from the Materials Project"}, "values": {"mean_charges_e": {"Yb": 1.63, "P": -0.33}, "charges_of_unlike_sites_e": {"P1": -0.18, "P2": -0.48, "P3": -0.44, "P4": -0.16, "P5": -0.18, "P6": -0.38, "P7": -0.16, "P8": -0.36, "P9": -0.48, "P10": -0.44}, "mean_basin_volumes_Å3": {"Yb": 15.7, "P": 20.9}}, "ground_state": {"method": "r²SCAN", "program": "our DFT code", "energy_above_hull_meV_per_atom": 0, "magnetic_order": "ferrimagnetic", "kind_of_order_is_decided_in_this_method": false}, "notes_on_the_results": {"notes": ["The remaining notes are on the crystal's structure and ground state.", "The crystal's relaxation moved far from the starting structure.", "Spin–orbit coupling takes the ground state's density of states at the Fermi level from 0.41 to 0.58 per eV per atom. So large a change may come from a sharp peak, and is then unreliable."]}, "run_times": {"this_property": ["Our DFT code, r²SCAN single point with Bader charges (24 atoms, 216 k-points, spin-polarised): 9.7 min on 16 vCPUs (AMD EPYC)."]}}